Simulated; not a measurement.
{"material": "amorphous SiO₂/largely crystalline HfO₂ with an oxide layer of 75% Ba and 25% Y", "family": "dipole layers between amorphous silica and largely crystalline hafnia", "design": {"dopant": "Ba", "codopant": "Y", "share": 25}, "added_cations_1e14_per_cm2": {"Ba": 5.44, "Y": 1.81}, "method": "Learned potentials made this structure. NEP89 quenched the two films, and PET-MAD relaxed them, and then, with every mass set to 25 u, melted the middle of the stack at 5000 K, held it at 3200 K for 4.5 ps, cooled it to 1400 K in 9 ps and then to 100 K, and relaxed it. r²SCAN at 500 eV (PAW, Γ point, dipole correction) then relaxed it for up to 12 steps, towards 0.12 eV/Å. Atoms tagged 0 stayed where the potentials put them, and those tagged 2 moved as one body. The undoped stacks' and crystalline oxides' values were calculated beforehand in the DFT code, with the same PAW files. A threshold shift is the vacuum step of a blank, which is the same stack with a layer of HfO₂, less this stack's.", "check_against_measurements": "This method missed its check: for six elements, differences between mean shifts were 0.32 V off, where 0.25 was allowed and predicting no change gives 0.44. That supports a large change's direction, and not its size. The other quantities are unchecked. No measured shift was compared for Ba. Measured with Y alone, in other stacks: −0.14 V for 0.1 nm of its oxide, and −0.22 V for 0.7 nm (Zheng et al., IEEE Transactions on Electron Devices, 2022).", "limits": "There is no silicon channel, gate metal or fixed charge, and the layer was put at the interface by hand. The potentials have no explicit long-range electrostatics. PET-MAD's energies favour large dipoles more than r²SCAN's do, so it probably exaggerates differences between layers. The slab's free faces can set its gap. The melt's height is fixed by an assumed volume for each oxide, which the added thickness mostly repeats.", "note": "This is one small glass. Its step scatters from glass to glass by 0.6 to 1.2 V, depending on the layer, so only the mean of many is a prediction. A state's shares are as the DFT code divides it among the atoms, and another division would give other shares.", "zero_of_the_shifts": "The blank only adds HfO₂ to HfO₂, which should shift nothing, yet its vacuum step lies 0.26 ± 0.05 V from that of the stack with no layer, for an unknown cause. So the zero of these shifts is unsure by about that much, and those from the blank were mostly more negative than the measured ones.", "threshold_shift_of_all_cells_V": {"mean": -1.22, "standard_error": 0.086, "cells": 128, "mean_from_the_stack_with_no_layer": -0.955}, "r2SCAN": {"vacuum_step_hafnia_less_silica_eV": -1.137, "slab_gap_eV": 3.865, "highest_filled_state_shares": {"O": 0.87, "Si": 0.0, "Hf": 0.0, "Ba": 0.12, "Y": 0.0}, "lowest_empty_state_shares": {"O": 0.4, "Si": 0.0, "Hf": 0.6, "Ba": 0.0, "Y": 0.0}, "threshold_shift_V": -0.717, "largest_force_left_eV_per_angstrom": 0.208, "dopants": {"Ba": {"effective_coordination_number": 6.03, "oxygen_bond_angstrom": 2.719, "share_of_its_oxygens_on_Si": 0.52, "share_of_its_oxygens_on_Hf": 0.48}, "Y": {"effective_coordination_number": 6.1, "oxygen_bond_angstrom": 2.31, "share_of_its_oxygens_on_Si": 0.31, "share_of_its_oxygens_on_Hf": 0.77}}, "Si_O_Si_bridges": 45, "oxygens_on_one_Si": 7, "O_O_bonds": 0}, "structure_from_the_learned_potentials": {"cell_angstrom": [10.5, 10.5, 29.0], "elements": "O O O O O O O O O O Si O O Si O Si O Si Si Si O O Si O Si Si O O O O O O O O O Si Si Si Si O O O O Si Si Si Si O O O O O O Si O Si Si Si O Si Si O O O Si O O O O O O O Hf O O Hf O O O Hf Hf O Hf O Hf Hf Hf Hf O Hf O O Hf O O O Hf Hf Hf O O O O O O O O O O O O Hf Hf O Hf Hf O O O Hf O O Hf O O O O O Hf O O O O O O Hf O O Hf O O O O Hf O Ba Ba Y O O O Ba Ba Y O Ba O O O Ba O", "tags": "00000010100110011001011100111000000101111111001101010010101110101011111111121122221111221121212211222221111222121122121111112121212212212211222211111111111111111", "positions_angstrom": [[5.554, 1.892, 6.002], [6.562, 4.452, 5.494], [10.26, 9.547, 7.439], [0.335, 1.472, 8.558], [4.855, 10.169, 7.366], [3.696, 0.195, 5.026], [8.094, 7.045, 11.641], [0.95, 10.071, 5.113], [2.038, 9.857, 12.227], [6.982, 8.707, 7.467], [5.445, 3.518, 6.296], [3.618, 8.211, 13.478], [5.306, 1.444, 10.454], [2.313, 3.588, 5.93], [0.058, 5.784, 7.705], [4.4, 7.345, 9.946], [9.69, 4.436, 10.103], [0.138, 5.9, 6.09], [1.889, 1.726, 8.162], [3.482, 9.01, 12.124], [4.656, 7.613, 8.272], [1.554, 4.636, 9.682], [10.001, 5.26, 14.137], [7.646, 3.397, 9.275], [2.177, 0.62, 5.486], [10.296, 10.442, 8.768], [7.572, 4.465, 11.786], [2.779, 1.512, 9.494], [8.796, 2.259, 11.321], [8.821, 9.131, 5.409], [3.919, 3.954, 5.838], [5.776, 3.847, 7.886], [0.394, 7.495, 5.741], [2.238, 0.575, 7.094], [6.264, 9.827, 5.226], [5.816, 0.018, 10.96], [7.304, 8.705, 5.854], [3.812, 2.107, 10.633], [0.208, 5.421, 9.295], [10.253, 5.822, 12.611], [8.864, 0.162, 9.546], [6.537, 5.65, 9.908], [3.384, 8.462, 10.6], [2.903, 4.825, 10.598], [7.601, 5.665, 5.936], [6.919, 4.729, 8.69], [8.718, 0.669, 11.079], [4.836, 9.997, 12.155], [7.612, 5.646, 7.559], [5.523, 7.296, 11.148], [9.173, 5.46, 5.49], [10.056, 0.28, 11.944], [2.057, 3.175, 7.477], [10.387, 9.056, 5.897], [0.71, 9.662, 9.884], [5.102, 0.3, 5.882], [6.685, 6.081, 11.524], [5.566, 8.991, 8.232], [3.555, 6.039, 9.809], [0.619, 9.602, 11.496], [8.401, 3.666, 10.649], [7.103, 7.134, 5.399], [6.121, 5.846, 13.076], [1.957, 2.213, 5.063], [9.728, 6.935, 11.585], [1.336, 4.87, 5.58], [5.889, 9.509, 9.715], [10.347, 8.333, 12.134], [2.572, 4.915, 12.145], [10.394, 6.803, 10.106], [3.977, 3.656, 10.268], [7.31, 0.084, 11.649], [3.443, 3.252, 19.198], [2.089, 4.728, 19.245], [8.318, 6.962, 20.291], [1.275, 7.286, 22.442], [9.75, 1.592, 17.984], [8.297, 1.948, 20.254], [8.275, 5.921, 23.918], [10.026, 4.621, 23.547], [4.778, 2.037, 22.445], [4.778, 5.918, 23.914], [10.162, 5.958, 19.86], [5.026, 9.986, 19.65], [8.573, 3.146, 18.448], [5.729, 3.893, 17.162], [6.524, 9.87, 23.544], [6.528, 4.625, 23.545], [6.628, 2.164, 18.078], [6.596, 0.663, 19.776], [6.524, 8.398, 22.152], [9.926, 4.09, 19.46], [1.274, 2.036, 22.446], [1.233, 7.097, 20.301], [1.274, 8.726, 23.967], [8.273, 0.668, 23.921], [8.092, 6.102, 16.768], [8.407, 8.528, 18.557], [10.023, 9.872, 23.545], [3.026, 3.147, 22.16], [10.026, 3.148, 22.159], [8.272, 8.727, 23.964], [4.779, 3.478, 23.971], [4.776, 7.186, 20.297], [7.084, 10.107, 17.973], [4.694, 1.962, 20.334], [8.818, 4.096, 16.677], [4.772, 0.668, 23.917], [10.026, 8.397, 22.155], [3.025, 8.399, 22.155], [2.838, 8.892, 19.015], [8.275, 7.286, 22.439], [3.022, 6.586, 19.406], [6.642, 7.292, 18.27], [4.774, 7.286, 22.44], [3.026, 4.621, 23.547], [2.965, 1.45, 18.359], [1.276, 5.917, 23.915], [6.281, 5.376, 15.93], [6.362, 6.024, 19.836], [7.948, 0.232, 15.067], [8.268, 8.13, 16.463], [3.078, 0.166, 19.84], [10.176, 9.496, 18.551], [8.276, 3.478, 23.971], [7.236, 4.797, 18.455], [10.023, 5.869, 21.959], [6.068, 2.653, 15.511], [8.276, 2.035, 22.446], [8.18, 9.869, 20.158], [1.275, 3.475, 23.974], [3.018, 0.62, 21.96], [3.817, 3.6, 17.198], [3.025, 5.87, 21.96], [10.021, 0.619, 21.961], [9.94, 0.558, 19.775], [4.775, 8.726, 23.968], [6.522, 0.62, 21.96], [6.646, 0.763, 16.336], [4.881, 4.689, 19.333], [1.272, 0.667, 23.919], [6.527, 5.87, 21.957], [6.528, 3.148, 22.157], [3.024, 9.873, 23.545], [3.264, 1.903, 12.108], [7.004, 8.445, 14.011], [3.411, 5.93, 14.316], [7.27, 4.232, 14.141], [9.387, 3.767, 13.921], [3.68, 6.817, 17.596], [1.324, 1.59, 14.966], [0.879, 2.754, 12.596], [3.583, 0.967, 14.443], [4.842, 8.664, 17.865], [5.165, 10.013, 16.026], [1.03, 3.408, 16.717], [1.26, 1.318, 20.32], [9.55, 6.662, 18.104], [0.881, 5.275, 14.931], [10.302, 10.298, 15.967], [8.677, 6.065, 14.74]]}, "structure_after_r2SCAN": {"cell_angstrom": [10.5, 10.5, 29.0], "elements": "O O O O O O O O O O Si O O Si O Si O Si Si Si O O Si O Si Si O O O O O O O O O Si Si Si Si O O O O Si Si Si Si O O O O O O Si O Si Si Si O Si Si O O O Si O O O O O O O Hf O O Hf O O O Hf Hf O Hf O Hf Hf Hf Hf O Hf O O Hf O O O Hf Hf Hf O O O O O O O O O O O O Hf Hf O Hf Hf O O O Hf O O Hf O O O O O Hf O O O O O O Hf O O Hf O O O O Hf O Ba Ba Y O O O Ba Ba Y O Ba O O O Ba O", "tags": "00000010100110011001011100111000000101111111001101010010101110101011111111121122221111221121212211222221111222121122121111112121212212212211222211111111111111111", "positions_angstrom": [[5.554, 1.892, 6.002], [6.562, 4.452, 5.494], [10.26, 9.547, 7.439], [0.335, 1.472, 8.558], [4.855, 10.169, 7.366], [3.696, 0.195, 5.026], [8.121, 7.108, 11.569], [0.95, 10.071, 5.113], [2.03, 9.887, 12.249], [6.982, 8.707, 7.467], [5.445, 3.518, 6.296], [3.718, 8.221, 13.402], [5.334, 1.527, 10.43], [2.313, 3.588, 5.93], [0.058, 5.784, 7.705], [4.44, 7.432, 9.975], [9.83, 4.315, 10.061], [0.138, 5.9, 6.09], [1.889, 1.726, 8.162], [3.488, 9.1, 12.114], [4.656, 7.613, 8.272], [1.648, 4.723, 9.66], [10.003, 5.406, 14.091], [7.7, 3.425, 9.235], [2.177, 0.62, 5.486], [10.296, 10.442, 8.768], [7.716, 4.538, 11.722], [2.821, 1.529, 9.451], [8.756, 2.246, 11.294], [8.821, 9.131, 5.409], [3.919, 3.954, 5.838], [5.776, 3.847, 7.886], [0.394, 7.495, 5.741], [2.238, 0.575, 7.094], [6.264, 9.827, 5.226], [5.804, 0.087, 10.923], [7.304, 8.705, 5.854], [3.824, 2.158, 10.587], [0.257, 5.412, 9.279], [10.272, 5.835, 12.535], [8.861, 0.149, 9.533], [6.476, 5.63, 9.897], [3.43, 8.583, 10.576], [2.936, 4.856, 10.668], [7.601, 5.665, 5.936], [6.919, 4.729, 8.69], [8.701, 0.657, 11.063], [4.822, 10.109, 12.131], [7.612, 5.646, 7.559], [5.641, 7.436, 11.092], [9.173, 5.46, 5.49], [10.038, 0.274, 11.922], [2.057, 3.175, 7.477], [10.387, 9.056, 5.897], [0.739, 9.687, 9.874], [5.102, 0.3, 5.882], [6.73, 6.14, 11.459], [5.566, 8.991, 8.232], [3.598, 6.129, 10.014], [0.637, 9.627, 11.485], [8.47, 3.671, 10.602], [7.103, 7.134, 5.399], [6.11, 5.834, 12.943], [1.957, 2.213, 5.063], [9.738, 6.969, 11.539], [1.336, 4.87, 5.58], [5.885, 9.582, 9.682], [10.413, 8.331, 12.101], [2.554, 4.85, 12.206], [10.357, 6.784, 10.055], [4.004, 3.71, 10.255], [7.29, 0.094, 11.624], [3.224, 3.547, 18.661], [1.996, 5.068, 18.726], [7.91, 7.172, 19.976], [0.841, 7.453, 22.109], [9.35, 1.72, 17.66], [7.917, 2.169, 19.943], [7.84, 6.088, 23.585], [9.591, 4.788, 23.214], [4.343, 2.204, 22.112], [4.343, 6.085, 23.581], [9.716, 6.121, 19.529], [4.635, 10.19, 19.298], [8.256, 3.3, 18.192], [5.627, 4.077, 16.835], [6.089, 10.037, 23.211], [6.094, 4.792, 23.212], [6.322, 2.324, 17.811], [6.193, 0.866, 19.447], [6.089, 8.564, 21.819], [9.793, 4.27, 18.94], [0.84, 2.202, 22.113], [0.756, 7.275, 19.945], [0.84, 8.893, 23.634], [7.839, 0.835, 23.588], [7.781, 6.36, 16.471], [8.025, 8.734, 18.293], [9.589, 10.039, 23.212], [2.592, 3.314, 21.828], [9.591, 3.314, 21.826], [7.838, 8.894, 23.631], [4.344, 3.644, 23.638], [4.294, 7.256, 19.924], [6.711, 10.288, 17.689], [4.25, 2.139, 19.972], [8.028, 4.008, 16.274], [4.337, 0.835, 23.584], [9.591, 8.564, 21.822], [2.591, 8.565, 21.822], [2.43, 9.186, 18.633], [7.84, 7.452, 22.107], [2.553, 7.065, 18.913], [6.246, 7.528, 17.991], [4.34, 7.453, 22.107], [2.592, 4.788, 23.214], [2.551, 1.74, 17.962], [0.842, 6.084, 23.582], [5.998, 5.655, 15.667], [5.996, 6.224, 19.498], [7.859, 0.411, 14.785], [7.844, 8.333, 16.171], [2.699, 0.484, 19.476], [9.8, 9.655, 18.255], [7.842, 3.645, 23.638], [7.174, 5.112, 18.244], [9.588, 6.036, 21.626], [5.876, 2.778, 15.165], [7.841, 2.202, 22.114], [7.782, 10.07, 19.866], [0.84, 3.642, 23.641], [2.583, 0.786, 21.627], [3.679, 3.767, 16.674], [2.591, 6.037, 21.628], [9.586, 0.786, 21.628], [9.551, 0.712, 19.452], [4.34, 8.893, 23.635], [6.088, 0.787, 21.628], [6.546, 0.966, 16.006], [4.87, 4.676, 18.805], [0.838, 0.834, 23.586], [6.092, 6.036, 21.624], [6.094, 3.315, 21.824], [2.589, 10.04, 23.212], [3.207, 1.928, 12.022], [6.543, 8.554, 13.764], [3.338, 5.992, 14.462], [7.292, 4.238, 14.032], [9.51, 3.863, 13.981], [3.358, 7.192, 17.131], [1.072, 1.619, 14.748], [0.786, 2.821, 12.399], [3.461, 1.413, 14.442], [4.587, 8.973, 17.45], [5.048, 10.238, 15.626], [0.638, 3.389, 16.421], [0.851, 1.456, 19.98], [9.231, 6.933, 17.791], [0.79, 5.594, 15.006], [10.152, 10.212, 15.6], [8.628, 6.174, 14.608]]}, "run_times": ["melt and quench of 2 cells with the learned potential PET-MAD, 64 runs (161 atoms): 1,936 to 6,638 s each on 4 vCPUs (AMD EPYC, Intel Xeon).", "r²SCAN relaxation, 128 runs (161 atoms): 107 to 960 s each on 16 vCPUs (AMD EPYC, Intel Xeon).", "HSE06 single point, 4 runs (161 atoms): 423 to 945 s each on 16 vCPUs (AMD EPYC, Intel Xeon)."]}